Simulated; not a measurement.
{"formula": "YPd2Al9", "space_group": "I4_1/amd", "property": "relaxed structure and formation energy", "method": {"name": "r²SCAN", "program": "dft", "known_error": "On alloys and other crystals with few anions or none in our tests, it missed measured formation enthalpies by 0.05 eV per atom and volumes by 1.5% on average. Its competing phases and elements may have used any of our builds. Put on one zero, their energies agreed within 0.13 meV per atom in nine of ten, but about one magnetic run in fifty ended in another state."}, "notes": ["A learned potential took the relaxation's first steps, and DFT finished it. No distortion of lower symmetry was looked for, except any that an order of spins or orbitals brings, so the crystal may be unstable against one.", "The hull is built from a list of measured and predicted phases of these elements, in the same method. Most of those were relaxed by a learned potential and then loosely by DFT, which in a few left the potential's cell as it was.", "In our tests the cohesive energies of 22 transition metals missed by 0.4 eV per atom on average, and a compound carries its elements' errors in proportion.", "The states at the Fermi level are averaged over about 0.1 eV.", "A label such as Al1 counts that element's sites, in the structure's order.", "The formation energy is relative to hcp Y (ferromagnetic in r²SCAN, unlike the real metal; the moments lower that metal by about 40 meV per Y atom), fcc Pd (ferromagnetic in r²SCAN, unlike the real metal; the moments lower that metal by about 10 meV per Pd atom) and fcc Al.", "Our list of phases has no other structure of this formula, so none was compared."], "structure": {"origin_choice": 2, "cell": {"a": 10.684, "c": 7.043}, "sites": [["Y", "4a", 0, 0.75, 0.125], ["Pd", "8d", 0, 0, 0.5], ["Al", "4b", 0, 0.25, 0.375], ["Al", "32i", 0.122, 0.0485, 0.1807]], "relaxed_in": "r²SCAN", "before_relaxation": {"source": "a calculated one from the Alexandria database", "space_group": "I4_1/amd", "origin_choice": 2, "cell": {"a": 10.706, "c": 7.186}, "sites": [["Y", "4a", 0, 0.75, 0.125], ["Pd", "8d", 0, 0, 0.5], ["Al", "4b", 0, 0.25, 0.375], ["Al", "32i", 0.1219, 0.0482, 0.1796]]}}, "values": {"formation_energy_eV_per_atom": -0.441, "energy_above_hull_meV_per_atom": 92, "cohesive_energy_eV_per_atom": 4.16, "band_gap_eV": 0.0, "states_at_fermi_level_per_eV_per_atom": 0.39, "unenhanced_sommerfeld_coefficient_mJ_per_K2_per_mol_of_atoms": 0.92, "density_g_per_cm3": 4.5, "volume_Å3_per_atom": 16.75, "magnetic_order": "none", "dimensions_of_bonding": 3, "is_polar": false, "nearest_neighbours_Å": {"Pd–Al": 2.6, "Y–Al": 3.31}, "neighbours": {"Y": "18 Al (8 at 3.31, 8 at 3.47 and 2 at 3.52 Å)", "Pd": "10 Al (4 at 2.60, 4 at 2.65 and 2 at 2.81 Å)", "Al1": "4 Pd at 2.81 Å, 8 Al at 2.87 Å and 2 Y at 3.52 Å", "Al2": "2 Pd at 2.60 and 2.65 Å, 8 Al at 2.61 to 2.99 Å and 2 Y at 3.31 and 3.47 Å"}, "shortest_distances_of_other_pairs_Å": {"Y–Pd": 3.76}, "lowest_mixture_of_other_formulas": [{"formula": "Y4Pd9Al24", "space_group": "P-1", "share_of_atoms": 0.685, "formation_energy_eV_per_atom": -0.752, "structure_is_by_analogy": true}, {"formula": "Al", "share_of_atoms": 0.278}, {"formula": "YAl3", "space_group": "P6_3/mmc", "share_of_atoms": 0.037, "formation_energy_eV_per_atom": -0.468, "structure_is_from": "the Materials Project"}], "energy_above_that_mixture_meV_per_atom": 92}, "notes_on_the_results": {"notes": ["No lower state came from starting with parallel or opposed spins."]}, "run_times": {"relaxation_and_ground_state": ["The learned potential PET-MAD, first guess at the structure, which DFT may not use (24 atoms): 13 s on 4 vCPUs (AMD EPYC).", "r²SCAN single point, 2 runs (24 atoms): 7 s (96 k-points, light settings) and 12 s (32 k-points, spin-polarised) on 4 vCPUs (AMD EPYC).", "r²SCAN single point, 8 runs: from 5 s (24 atoms, 6×6×6 k-mesh, light settings) to 51 s (48 atoms, 108 k-points, spin-polarised, light settings) on 16 vCPUs (AMD EPYC), summing to 3.0 min.", "r²SCAN relaxation, 2 runs (24 atoms, 5 steps): 10 s (96 k-points) and 21 s (256 k-points) on 16 vCPUs.", "r²SCAN single point with band energies (24 atoms, 108 k-points, bands at 81 k-points): 16 s on 16 vCPUs (AMD EPYC).", "Together these used 62 vCPU-minutes."]}}